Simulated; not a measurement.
{"formula": "Ca4Ta6O19", "space_group": "I23", "property": "orbital make-up of the electronic states", "method": {"name": "r²SCAN, with Löwdin's projections of the states", "program": "our DFT code", "known_error": "In our tests on 61 crystals, our DFT code and VASP agreed within 0.05 eV on a centre and 1 point on a share nine times in ten, but another choice of orbitals often changes a share by 10 to 60% of itself, and typically moves a centre by 0.1 eV, or by 0.3 for an early metal's d and 0.7 for a metal's p."}, "notes": ["Our DFT code projects the states on free atoms' orbitals, made orthogonal by Löwdin's method, and our own script averages over energy, so counts and shares are approximate.", "A shell's centre is the mean energy of the middle 80% of its filled states, over all its element's atoms, and its marks are the means around their 10% and 90% points. Its count includes its share of the bonds, so a formally empty shell has one too.", "What a shell has below the lowest energy that is counted, as in the 2s bands of N, O and F, is left out, so its count can be short.", "Energies are from the valence-band top, and states are counted down to −12 eV. A shell may have gaps between its marks, so its centre is a mean and needn't be a level. Weight in a distant band can pull a mark far out, and the centre too.", "The shares of the highest filled and the lowest empty state are means over any states that are degenerate with them. Those within 0.3 eV can differ, since a flatter band nearby can outweigh that state.", "The rest of the states lies in shells that aren't named, such as most elements' outer s, or in no orbital, as between the atoms. Most metals' empty p shells aren't projected on, so their neighbours' counts and shares take in part of that weight.", "The empty d shell of Ca is projected on for the shares, and not for the counts.", "The d shell of Ca is wide enough to take in part of the neighbours' states, so its weight in the filled states can be too high.", "These states are calculated without spin–orbit coupling, which would split Ta 5d.", "The remaining notes are on the crystal's structure and ground state.", "In a wide-gap oxide of Ti, V, Nb, Ta, Mo or W, the gap in r²SCAN is typically 0 to 15% below the measured edge of absorption, by our tests."], "values": {"filled_shells": {"Ta 5d": {"electrons_per_atom": 2.3, "centre_eV": -3.9, "lower_mark_eV": -4.9, "upper_mark_eV": -1.9}, "O 2p": {"electrons_per_atom": 5.0, "centre_eV": -2.18, "lower_mark_eV": -4.5, "upper_mark_eV": -0.4}}, "shares_within_0.3_eV_of_the_valence_band_top_percent": {"O 2p": 92, "Ca 3d": 5, "Ta 5d": 1, "the rest": 2}, "shares_within_0.3_eV_of_the_conduction_band_bottom_percent": {"Ta 5d": 91, "O 2p": 6, "the rest": 2}, "shares_of_the_highest_filled_state_percent": {"O 2p": 99, "the rest": 1}, "shares_of_the_lowest_empty_state_percent": {"Ta 5d": 96, "O 2p": 2, "the rest": 2}}, "structure": {"cell": {"a": 9.258}, "sites": [["Ca", "8c", 0.1408, 0.1408, 0.1408], ["Ta", "12e", 0.167, 0.5, 0], ["O", "2a", 0, 0, 0], ["O", "12d", 0.3621, 0, 0], ["O", "24f", 0.0239, 0.2866, 0.3278]], "relaxed_in": "r²SCAN", "starting_structure": "a calculated one from the Alexandria database"}, "ground_state": {"method": "r²SCAN", "program": "our DFT code", "energy_above_hull_meV_per_atom": 117, "magnetic_order": "none"}, "run_times": {"this_property": ["Our DFT code, r²SCAN single point with density of states, 2 runs (29 atoms, 4×4×4 k-mesh, 9×9×9 k-mesh for the density of states): 43 to 59 s each on 16 vCPUs (AMD EPYC).", "Of these, the runs added for the analysis of the shells (methods run: r²SCAN) used 16 vCPU-minutes.", "Of these, the runs added for the analysis of the band edges (methods run: r²SCAN) used 11 vCPU-minutes.", "A calculation may also rest on runs that weren't added for it."]}}